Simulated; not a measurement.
{"material": "amorphous La₀.₉Mg₀.₁O₁.₄₅ on GaN", "family": "amorphous insulators on GaN and silicon carbide", "design": {"channel": "GaN", "host": "La", "guest": "Mg", "share": 0.1, "nitrogen": 0}, "what": "one periodic stack of partly crystallised La₀.₉Mg₀.₁O₁.₄₅ and GaN(0001), with two interfaces", "formula": "Ga120La36Mg4H18N120O67", "method": "Quenched from the melt with the learned potential PET-MAD, and partly relaxed in r²SCAN with the channel's inner planes held. The barriers use this stack's line-up, HSE06 edges for the channel, and dielectric-dependent PBE0 edges for the vibrating glass. The channel is two mirrored halves, whose backs are capped with hydrogen and face each other across a gap.", "check_against_measurements": {"summary": "Barriers for holes were compared with 18 photoemission values from three groups, mostly of simple oxides on GaN. A change of insulator within one group's values was 0.63 eV off, against 1.03 eV for predicting no change, but among the metal oxides alone it was hardly better than predicting no change. Barriers for electrons failed the same check (1.6 eV off, no better than no change), and oxynitrides, the interface's own dipole and the other properties are unchecked.", "properties": {"barrier for holes": {"bar": "missed, with an error in a change of 0.63 eV, where 0.5 was allowed and predicting no change gives 1.03", "least_change_taken_as_resolved": "0.65 eV"}}, "failed": {"barrier for electrons": "an error in a change of 1.63 eV, against a bar of 0.50 and 1.60 for predicting no change"}}, "known_limit": "Against 12 measured cases on GaN and SiC, ten of this method's conduction edges were within about 0.8 eV, as often high as low. MgO's was about 3 eV too low, and that of an oxide of Al and Ti 1.5 eV too high. So a change in the barrier for electrons between insulators was no better than predicting none.", "caveats": ["By our own rule, a cell is partly crystallised if its cations' strongest Bragg peak is over half a perfect crystal's. Glassy ones have 0.15 to 0.4 of it, and some lie between.", "The hybrid's gaps of these glasses can miss those of real films by about 2 eV either way. Silica's is 9.9 eV against a measured 8.9 (Afanas'ev and Stesmans, 2000), and MgO's barriers on GaN are 2.3 eV for holes and 0.1 for electrons, against a measured 1.2 and 2.8 (Supardan and colleagues, 2019)."], "against_photoemission": "This very pair wasn't compared. In the check's La₂O₃ on GaN, the barrier for holes is 0.97 eV below one group's measured value. This design may miss by another amount.", "quench_ps": 13.8, "partly_crystallised": true, "strongest_bragg_peak_of_the_cations": 0.53, "barriers_ev": {"electrons": 2.097, "holes": -0.09}, "r2scan_gap_at_one_k_point_ev": 1.786, "largest_force_left_ev_angstrom": 0.055, "structure_from_learned_potential": {"lattice_angstrom": [[9.567, 5.524, 0.0], [-9.567, 5.524, 0.0], [0.0, 0.0, 49.375]], "sites_fractional": [["Ga", 0.0094, 0.5027, 0.5705], ["Ga", 0.1674, 0.8362, 0.5597], ["Ga", 0.9994, 0.9936, 0.5679], ["Ga", 0.1677, 0.3345, 0.5665], ["Ga", 0.3388, 0.6701, 0.5586], ["Ga", 0.3341, 0.1731, 0.5695], ["Ga", 0.5009, 0.5075, 0.5678], ["Ga", 0.673, 0.8336, 0.5713], ["Ga", 0.4955, 0.9965, 0.5688], ["Ga", 0.668, 0.3304, 0.5692], ["Ga", 0.8328, 0.6574, 0.5693], ["Ga", 0.8372, 0.169, 0.5692], ["N", 0.1702, 0.6697, 0.5541], ["N", 0.3336, 0.0051, 0.5548], ["N", 0.1657, 0.165, 0.5553], ["N", 0.3328, 0.5005, 0.5531], ["N", 0.5075, 0.8359, 0.555], ["N", 0.5027, 0.3379, 0.5562], ["N", 0.6719, 0.6694, 0.5557], ["N", 0.8352, 0.0003, 0.5559], ["N", 0.6647, 0.1618, 0.5562], ["N", 0.8386, 0.4949, 0.5558], ["N", 0.9965, 0.8265, 0.5543], ["N", 0.0018, 0.336, 0.5551], ["Ga", 0.1643, 0.6645, 0.5135], ["Ga", 0.3359, 0.0034, 0.5147], ["Ga", 0.1665, 0.1659, 0.5157], ["Ga", 0.3334, 0.4974, 0.5138], ["Ga", 0.5049, 0.8369, 0.5148], ["Ga", 0.501, 0.3341, 0.5162], ["Ga", 0.6677, 0.6677, 0.5162], ["Ga", 0.8332, 0.0003, 0.5163], ["Ga", 0.6676, 0.1671, 0.5163], ["Ga", 0.8337, 0.499, 0.5163], ["Ga", 0.9966, 0.8323, 0.5145], ["Ga", 0.9994, 0.3333, 0.5158], ["N", 0.0, 0.5, 0.5027], ["N", 0.1667, 0.8333, 0.5027], ["N", 0.0, 0.0, 0.5027], ["N", 0.1667, 0.3333, 0.5027], ["N", 0.3333, 0.6667, 0.5027], ["N", 0.3333, 0.1667, 0.5027], ["N", 0.5, 0.5, 0.5027], ["N", 0.6667, 0.8333, 0.5027], ["N", 0.5, 0.0, 0.5027], ["N", 0.6667, 0.3333, 0.5027], ["N", 0.8333, 0.6667, 0.5027], ["N", 0.8333, 0.1667, 0.5027], ["Ga", 0.0, 0.5, 0.4631], ["Ga", 0.1667, 0.8333, 0.4631], ["Ga", 0.0, 0.0, 0.4631], ["Ga", 0.1667, 0.3333, 0.4631], ["Ga", 0.3333, 0.6667, 0.4631], ["Ga", 0.3333, 0.1667, 0.4631], ["Ga", 0.5, 0.5, 0.4631], ["Ga", 0.6667, 0.8333, 0.4631], ["Ga", 0.5, 0.0, 0.4631], ["Ga", 0.6667, 0.3333, 0.4631], ["Ga", 0.8333, 0.6667, 0.4631], ["Ga", 0.8333, 0.1667, 0.4631], ["N", 0.1667, 0.6667, 0.4501], ["N", 0.3333, 1.0, 0.4501], ["N", 0.1667, 0.1667, 0.4501], ["N", 0.3333, 0.5, 0.4501], ["N", 0.5, 0.8333, 0.4501], ["N", 0.5, 0.3333, 0.4501], ["N", 0.6667, 0.6667, 0.4501], ["N", 0.8333, 1.0, 0.4501], ["N", 0.6667, 0.1667, 0.4501], ["N", 0.8333, 0.5, 0.4501], ["N", 0.0, 0.8333, 0.4501], ["N", 1.0, 0.3333, 0.4501], ["Ga", 0.1667, 0.6667, 0.4105], ["Ga", 0.3333, 1.0, 0.4105], ["Ga", 0.1667, 0.1667, 0.4105], ["Ga", 0.3333, 0.5, 0.4105], ["Ga", 0.5, 0.8333, 0.4105], ["Ga", 0.5, 0.3333, 0.4105], ["Ga", 0.6667, 0.6667, 0.4105], ["Ga", 0.8333, 1.0, 0.4105], ["Ga", 0.6667, 0.1667, 0.4105], ["Ga", 0.8333, 0.5, 0.4105], ["Ga", 0.0, 0.8333, 0.4105], ["Ga", 1.0, 0.3333, 0.4105], ["N", 0.0, 0.5, 0.3975], ["N", 0.1667, 0.8333, 0.3975], ["N", 0.0, 0.0, 0.3975], ["N", 0.1667, 0.3333, 0.3975], ["N", 0.3333, 0.6667, 0.3975], ["N", 0.3333, 0.1667, 0.3975], ["N", 0.5, 0.5, 0.3975], ["N", 0.6667, 0.8333, 0.3975], ["N", 0.5, 0.0, 0.3975], ["N", 0.6667, 0.3333, 0.3975], ["N", 0.8333, 0.6667, 0.3975], ["N", 0.8333, 0.1667, 0.3975], ["Ga", 0.0, 0.5, 0.3579], ["Ga", 0.1667, 0.8333, 0.3579], ["Ga", 0.0, 0.0, 0.3579], ["Ga", 0.1667, 0.3333, 0.3579], ["Ga", 0.3333, 0.6667, 0.3579], ["Ga", 0.3333, 0.1667, 0.3579], ["Ga", 0.5, 0.5, 0.3579], ["Ga", 0.6667, 0.8333, 0.3579], ["Ga", 0.5, 0.0, 0.3579], ["Ga", 0.6667, 0.3333, 0.3579], ["Ga", 0.8333, 0.6667, 0.3579], ["Ga", 0.8333, 0.1667, 0.3579], ["N", 0.1667, 0.6667, 0.3449], ["N", 0.3333, 1.0, 0.3449], ["N", 0.1667, 0.1667, 0.3449], ["N", 0.3333, 0.5, 0.3449], ["N", 0.5, 0.8333, 0.3449], ["N", 0.5, 0.3333, 0.3449], ["N", 0.6667, 0.6667, 0.3449], ["N", 0.8333, 1.0, 0.3449], ["N", 0.6667, 0.1667, 0.3449], ["N", 0.8333, 0.5, 0.3449], ["N", 0.0, 0.8333, 0.3449], ["N", 1.0, 0.3333, 0.3449], ["H", 0.3333, 1.0, 0.3242], ["H", 0.1667, 0.1667, 0.3242], ["H", 0.3333, 0.5, 0.3242], ["H", 0.5, 0.8333, 0.3242], ["H", 0.6667, 0.6667, 0.3242], ["H", 0.6667, 0.1667, 0.3242], ["H", 0.8333, 0.5, 0.3242], ["H", 0.0, 0.8333, 0.3242], ["H", 1.0, 0.3333, 0.3242], ["Ga", 0.0012, 0.5016, 0.9982], ["Ga", 0.1646, 0.8313, 0.998], ["Ga", 0.997, 0.9942, 0.9985], ["Ga", 0.1679, 0.3335, 0.0085], ["Ga", 0.3265, 0.6609, 0.0005], ["Ga", 0.3338, 0.164, 0.0075], ["Ga", 0.5002, 0.4996, 0.9974], ["Ga", 0.6635, 0.8295, 0.9996], ["Ga", 0.4999, 0.9971, 0.9982], ["Ga", 0.6692, 0.3333, 0.0084], ["Ga", 0.8306, 0.6664, 0.0018], ["Ga", 0.8344, 0.1661, 0.9974], ["N", 0.1629, 0.666, 0.0132], ["N", 0.3331, 0.9971, 0.0125], ["N", 0.1662, 0.1642, 0.0134], ["N", 0.3366, 0.4982, 0.0139], ["N", 0.4954, 0.8303, 0.0126], ["N", 0.5002, 0.3327, 0.0135], ["N", 0.6617, 0.6624, 0.0136], ["N", 0.833, 0.0004, 0.0121], ["N", 0.6672, 0.1642, 0.0127], ["N", 0.8358, 0.499, 0.0141], ["N", 0.0006, 0.8332, 0.0133], ["N", 0.9996, 0.3334, 0.0124], ["Ga", 0.1662, 0.6669, 0.0523], ["Ga", 0.3331, 0.9962, 0.053], ["Ga", 0.1644, 0.1641, 0.0544], ["Ga", 0.3365, 0.5027, 0.0536], ["Ga", 0.4999, 0.8327, 0.0521], ["Ga", 0.5001, 0.3356, 0.0543], ["Ga", 0.6662, 0.6669, 0.0526], ["Ga", 0.833, 0.9996, 0.0518], ["Ga", 0.6666, 0.1634, 0.0531], ["Ga", 0.8364, 0.5026, 0.0538], ["Ga", 0.0009, 0.8337, 0.0524], ["Ga", 0.9971, 0.3335, 0.053], ["N", 0.0, 0.5, 0.0656], ["N", 0.1667, 0.8333, 0.0656], ["N", 0.0, 0.0, 0.0656], ["N", 0.1667, 0.3333, 0.0656], ["N", 0.3333, 0.6667, 0.0656], ["N", 0.3333, 0.1667, 0.0656], ["N", 0.5, 0.5, 0.0656], ["N", 0.6667, 0.8333, 0.0656], ["N", 0.5, 0.0, 0.0656], ["N", 0.6667, 0.3333, 0.0656], ["N", 0.8333, 0.6667, 0.0656], ["N", 0.8333, 0.1667, 0.0656], ["Ga", 0.0, 0.5, 0.1052], ["Ga", 0.1667, 0.8333, 0.1052], ["Ga", 0.0, 0.0, 0.1052], ["Ga", 0.1667, 0.3333, 0.1052], ["Ga", 0.3333, 0.6667, 0.1052], ["Ga", 0.3333, 0.1667, 0.1052], ["Ga", 0.5, 0.5, 0.1052], ["Ga", 0.6667, 0.8333, 0.1052], ["Ga", 0.5, 0.0, 0.1052], ["Ga", 0.6667, 0.3333, 0.1052], ["Ga", 0.8333, 0.6667, 0.1052], ["Ga", 0.8333, 0.1667, 0.1052], ["N", 0.1667, 0.6667, 0.1182], ["N", 0.3333, 1.0, 0.1182], ["N", 0.1667, 0.1667, 0.1182], ["N", 0.3333, 0.5, 0.1182], ["N", 0.5, 0.8333, 0.1182], ["N", 0.5, 0.3333, 0.1182], ["N", 0.6667, 0.6667, 0.1182], ["N", 0.8333, 1.0, 0.1182], ["N", 0.6667, 0.1667, 0.1182], ["N", 0.8333, 0.5, 0.1182], ["N", 0.0, 0.8333, 0.1182], ["N", 1.0, 0.3333, 0.1182], ["Ga", 0.1667, 0.6667, 0.1578], ["Ga", 0.3333, 1.0, 0.1578], ["Ga", 0.1667, 0.1667, 0.1578], ["Ga", 0.3333, 0.5, 0.1578], ["Ga", 0.5, 0.8333, 0.1578], ["Ga", 0.5, 0.3333, 0.1578], ["Ga", 0.6667, 0.6667, 0.1578], ["Ga", 0.8333, 1.0, 0.1578], ["Ga", 0.6667, 0.1667, 0.1578], ["Ga", 0.8333, 0.5, 0.1578], ["Ga", 0.0, 0.8333, 0.1578], ["Ga", 1.0, 0.3333, 0.1578], ["N", 0.0, 0.5, 0.1708], ["N", 0.1667, 0.8333, 0.1708], ["N", 0.0, 0.0, 0.1708], ["N", 0.1667, 0.3333, 0.1708], ["N", 0.3333, 0.6667, 0.1708], ["N", 0.3333, 0.1667, 0.1708], ["N", 0.5, 0.5, 0.1708], ["N", 0.6667, 0.8333, 0.1708], ["N", 0.5, 0.0, 0.1708], ["N", 0.6667, 0.3333, 0.1708], ["N", 0.8333, 0.6667, 0.1708], ["N", 0.8333, 0.1667, 0.1708], ["Ga", 0.0, 0.5, 0.2104], ["Ga", 0.1667, 0.8333, 0.2104], ["Ga", 0.0, 0.0, 0.2104], ["Ga", 0.1667, 0.3333, 0.2104], ["Ga", 0.3333, 0.6667, 0.2104], ["Ga", 0.3333, 0.1667, 0.2104], ["Ga", 0.5, 0.5, 0.2104], ["Ga", 0.6667, 0.8333, 0.2104], ["Ga", 0.5, 0.0, 0.2104], ["Ga", 0.6667, 0.3333, 0.2104], ["Ga", 0.8333, 0.6667, 0.2104], ["Ga", 0.8333, 0.1667, 0.2104], ["N", 0.1667, 0.6667, 0.2234], ["N", 0.3333, 1.0, 0.2234], ["N", 0.1667, 0.1667, 0.2234], ["N", 0.3333, 0.5, 0.2234], ["N", 0.5, 0.8333, 0.2234], ["N", 0.5, 0.3333, 0.2234], ["N", 0.6667, 0.6667, 0.2234], ["N", 0.8333, 1.0, 0.2234], ["N", 0.6667, 0.1667, 0.2234], ["N", 0.8333, 0.5, 0.2234], ["N", 0.0, 0.8333, 0.2234], ["N", 1.0, 0.3333, 0.2234], ["H", 0.3333, 1.0, 0.244], ["H", 0.1667, 0.1667, 0.244], ["H", 0.3333, 0.5, 0.244], ["H", 0.5, 0.8333, 0.244], ["H", 0.6667, 0.6667, 0.244], ["H", 0.6667, 0.1667, 0.244], ["H", 0.8333, 0.5, 0.244], ["H", 0.0, 0.8333, 0.244], ["H", 1.0, 0.3333, 0.244], ["O", 0.6564, 0.818, 0.9631], ["Mg", 0.0938, 0.107, 0.8698], ["La", 0.4465, 0.7861, 0.8082], ["O", 0.3372, 0.1785, 0.6066], ["O", 0.0621, 0.5363, 0.6066], ["O", 0.4058, 0.8528, 0.8882], ["La", 0.8825, 0.2443, 0.8688], ["O", 0.3185, 0.575, 0.9129], ["La", 0.1264, 0.4268, 0.936], ["O", 0.0046, 0.9642, 0.6043], ["O", 0.4502, 0.9556, 0.6043], ["O", 0.4699, 0.1818, 0.8584], ["O", 0.9162, 0.9947, 0.7631], ["La", 0.6529, 0.0196, 0.6325], ["O", 0.6903, 0.354, 0.7178], ["O", 0.4669, 0.4572, 0.7182], ["O", 0.4139, 0.4968, 0.6569], ["La", 0.0376, 0.1602, 0.6277], ["O", 0.4194, 0.7831, 0.7599], ["O", 0.7228, 0.1095, 0.904], ["O", 0.2963, 0.6184, 0.9648], ["O", 0.1095, 0.675, 0.8507], ["O", 0.5082, 0.0083, 0.9616], ["La", 0.7815, 0.2891, 0.7528], ["La", 0.1524, 0.9829, 0.9255], ["O", 0.7085, 0.0829, 0.7792], ["O", 0.7373, 0.5394, 0.6586], ["O", 0.6537, 0.8064, 0.912], ["O", 0.9958, 0.3101, 0.735], ["O", 0.7538, 0.2331, 0.6626], ["La", 0.1028, 0.939, 0.7014], ["O", 0.0256, 0.451, 0.8962], ["Mg", 0.3762, 0.0153, 0.8817], ["La", 0.6391, 0.211, 0.9334], ["Mg", 0.0596, 0.1773, 0.7475], ["O", 0.0202, 0.015, 0.9624], ["O", 0.2237, 0.3295, 0.767], ["La", 0.8389, 0.7907, 0.6353], ["O", 0.0733, 0.8925, 0.6566], ["La", 0.6707, 0.6213, 0.9343], ["La", 0.7048, 0.5548, 0.7062], ["O", 0.8265, 0.6466, 0.9659], ["O", 0.8339, 0.6329, 0.6057], ["O", 0.6854, 0.4193, 0.9127], ["La", 0.6355, 0.8895, 0.872], ["O", 0.1818, 0.9836, 0.8751], ["La", 0.8676, 0.0491, 0.8119], ["La", 0.9914, 0.5185, 0.8161], ["La", 0.8453, 0.0146, 0.9342], ["O", 0.6887, 0.5797, 0.7612], ["La", 0.1481, 0.9, 0.8287], ["O", 0.1858, 0.3534, 0.6034], ["O", 0.4748, 0.533, 0.6035], ["O", 0.4117, 0.1355, 0.9144], ["La", 0.5386, 0.1424, 0.6925], ["O", 0.8859, 0.0303, 0.8609], ["O", 0.4944, 0.4703, 0.9617], ["O", 0.8024, 0.3834, 0.8454], ["O", 0.4732, 0.411, 0.8103], ["La", 0.6759, 0.9113, 0.7512], ["O", 0.8554, 0.1814, 0.6064], ["O", 0.1037, 0.0868, 0.8241], ["O", 0.1478, 0.875, 0.7768], ["O", 0.4538, 0.9708, 0.6603], ["O", 0.6757, 0.0573, 0.8383], ["La", 0.8745, 0.5712, 0.8815], ["O", 0.6712, 0.8137, 0.799], ["La", 0.3666, 0.9757, 0.7621], ["O", 0.4768, 0.6829, 0.8464], ["O", 0.2469, 0.3205, 0.8651], ["La", 0.2624, 0.6108, 0.872], ["La", 0.2935, 0.9913, 0.6337], ["O", 0.9547, 0.7361, 0.915], ["La", 0.23, 0.3336, 0.819], ["O", 0.9043, 0.7027, 0.8159], ["La", 0.9135, 0.7646, 0.7681], ["La", 0.6563, 0.6177, 0.8246], ["La", 0.4772, 0.3827, 0.7628], ["La", 0.4498, 0.7944, 0.9367], ["O", 0.8486, 0.0148, 0.6577], ["O", 0.1127, 0.3436, 0.6616], ["O", 0.6821, 0.8452, 0.6084], ["La", 0.4613, 0.3403, 0.884], ["O", 0.1618, 0.8314, 0.9612], ["O", 0.54, 0.2152, 0.7728], ["O", 0.6671, 0.3213, 0.6066], ["O", 0.8394, 0.1875, 0.9608], ["Mg", 0.9911, 0.6662, 0.9485], ["La", 0.1833, 0.519, 0.7574], ["La", 0.5868, 0.1869, 0.8213], ["O", 0.9952, 0.5008, 0.9611], ["O", 0.3818, 0.9572, 0.8125], ["La", 0.5185, 0.3912, 0.6306], ["O", 0.6953, 0.0814, 0.7199], ["O", 0.0874, 0.1358, 0.7094], ["La", 0.295, 0.3294, 0.6889], ["O", 0.9086, 0.756, 0.7195], ["O", 0.9917, 0.2961, 0.8238], ["O", 0.2314, 0.5624, 0.8027], ["O", 0.3285, 0.0291, 0.7189], ["La", 0.2913, 0.5442, 0.6284], ["O", 0.976, 0.5108, 0.7691], ["La", 0.8583, 0.4387, 0.6328], ["O", 0.661, 0.558, 0.8685], ["O", 0.0572, 0.1228, 0.9102], ["O", 0.3871, 0.2064, 0.6648], ["La", 0.9037, 0.1919, 0.691]]}, "structure_after_r2scan": {"lattice_angstrom": [[9.567, 5.524, 0.0], [-9.567, 5.524, 0.0], [0.0, 0.0, 49.375]], "sites_fractional": [["Ga", 0.006, 0.5018, 0.5706], ["Ga", 0.1672, 0.8364, 0.5609], ["Ga", 0.0004, 0.9964, 0.5684], ["Ga", 0.1657, 0.3333, 0.5669], ["Ga", 0.3388, 0.6702, 0.5602], ["Ga", 0.3339, 0.1743, 0.5692], ["Ga", 0.4992, 0.5085, 0.5683], ["Ga", 0.6724, 0.8356, 0.5714], ["Ga", 0.492, 0.9958, 0.5691], ["Ga", 0.6656, 0.3322, 0.5696], ["Ga", 0.8333, 0.6598, 0.5693], ["Ga", 0.8341, 0.169, 0.5693], ["N", 0.1694, 0.6694, 0.5544], ["N", 0.3323, 0.0056, 0.5545], ["N", 0.1657, 0.1661, 0.5549], ["N", 0.3305, 0.5001, 0.5532], ["N", 0.5063, 0.8362, 0.555], ["N", 0.502, 0.3399, 0.5558], ["N", 0.6712, 0.6705, 0.5558], ["N", 0.8356, 0.0021, 0.5558], ["N", 0.662, 0.1627, 0.5563], ["N", 0.8371, 0.4959, 0.5558], ["N", 0.9973, 0.8288, 0.5543], ["N", 0.9998, 0.3357, 0.5551], ["Ga", 0.1646, 0.6648, 0.5142], ["Ga", 0.3354, 0.0033, 0.515], ["Ga", 0.1665, 0.1661, 0.5159], ["Ga", 0.3331, 0.4977, 0.5142], ["Ga", 0.5043, 0.8365, 0.5153], ["Ga", 0.501, 0.3346, 0.5164], ["Ga", 0.6676, 0.6679, 0.5166], ["Ga", 0.8334, 0.0006, 0.5166], ["Ga", 0.6669, 0.167, 0.5167], ["Ga", 0.8335, 0.499, 0.5166], ["Ga", 0.9969, 0.8327, 0.515], ["Ga", 0.9991, 0.3333, 0.5161], ["N", 0.0, 0.5, 0.5027], ["N", 0.1667, 0.8333, 0.5027], ["N", 0.0, 0.0, 0.5027], ["N", 0.1667, 0.3333, 0.5027], ["N", 0.3333, 0.6667, 0.5027], ["N", 0.3333, 0.1667, 0.5027], ["N", 0.5, 0.5, 0.5027], ["N", 0.6667, 0.8333, 0.5027], ["N", 0.5, 0.0, 0.5027], ["N", 0.6667, 0.3333, 0.5027], ["N", 0.8333, 0.6667, 0.5027], ["N", 0.8333, 0.1667, 0.5027], ["Ga", 0.0, 0.5, 0.4631], ["Ga", 0.1667, 0.8333, 0.4631], ["Ga", 0.0, 0.0, 0.4631], ["Ga", 0.1667, 0.3333, 0.4631], ["Ga", 0.3333, 0.6667, 0.4631], ["Ga", 0.3333, 0.1667, 0.4631], ["Ga", 0.5, 0.5, 0.4631], ["Ga", 0.6667, 0.8333, 0.4631], ["Ga", 0.5, 0.0, 0.4631], ["Ga", 0.6667, 0.3333, 0.4631], ["Ga", 0.8333, 0.6667, 0.4631], ["Ga", 0.8333, 0.1667, 0.4631], ["N", 0.1667, 0.6667, 0.4501], ["N", 0.3333, 1.0, 0.4501], ["N", 0.1667, 0.1667, 0.4501], ["N", 0.3333, 0.5, 0.4501], ["N", 0.5, 0.8333, 0.4501], ["N", 0.5, 0.3333, 0.4501], ["N", 0.6667, 0.6667, 0.4501], ["N", 0.8333, 1.0, 0.4501], ["N", 0.6667, 0.1667, 0.4501], ["N", 0.8333, 0.5, 0.4501], ["N", 0.0, 0.8333, 0.4501], ["N", 1.0, 0.3333, 0.4501], ["Ga", 0.1667, 0.6667, 0.4105], ["Ga", 0.3333, 1.0, 0.4105], ["Ga", 0.1667, 0.1667, 0.4105], ["Ga", 0.3333, 0.5, 0.4105], ["Ga", 0.5, 0.8333, 0.4105], ["Ga", 0.5, 0.3333, 0.4105], ["Ga", 0.6667, 0.6667, 0.4105], ["Ga", 0.8333, 1.0, 0.4105], ["Ga", 0.6667, 0.1667, 0.4105], ["Ga", 0.8333, 0.5, 0.4105], ["Ga", 0.0, 0.8333, 0.4105], ["Ga", 1.0, 0.3333, 0.4105], ["N", 0.0, 0.5, 0.3975], ["N", 0.1667, 0.8333, 0.3975], ["N", 0.0, 0.0, 0.3975], ["N", 0.1667, 0.3333, 0.3975], ["N", 0.3333, 0.6667, 0.3975], ["N", 0.3333, 0.1667, 0.3975], ["N", 0.5, 0.5, 0.3975], ["N", 0.6667, 0.8333, 0.3975], ["N", 0.5, 0.0, 0.3975], ["N", 0.6667, 0.3333, 0.3975], ["N", 0.8333, 0.6667, 0.3975], ["N", 0.8333, 0.1667, 0.3975], ["Ga", 0.0, 0.5, 0.3579], ["Ga", 0.1667, 0.8333, 0.3579], ["Ga", 0.0, 0.0, 0.3579], ["Ga", 0.1667, 0.3333, 0.3579], ["Ga", 0.3333, 0.6667, 0.3579], ["Ga", 0.3333, 0.1667, 0.3579], ["Ga", 0.5, 0.5, 0.3579], ["Ga", 0.6667, 0.8333, 0.3579], ["Ga", 0.5, 0.0, 0.3579], ["Ga", 0.6667, 0.3333, 0.3579], ["Ga", 0.8333, 0.6667, 0.3579], ["Ga", 0.8333, 0.1667, 0.3579], ["N", 0.1667, 0.6667, 0.3449], ["N", 0.3333, 1.0, 0.3449], ["N", 0.1667, 0.1667, 0.3449], ["N", 0.3333, 0.5, 0.3449], ["N", 0.5, 0.8333, 0.3449], ["N", 0.5, 0.3333, 0.3449], ["N", 0.6667, 0.6667, 0.3449], ["N", 0.8333, 1.0, 0.3449], ["N", 0.6667, 0.1667, 0.3449], ["N", 0.8333, 0.5, 0.3449], ["N", 0.0, 0.8333, 0.3449], ["N", 1.0, 0.3333, 0.3449], ["H", 0.3333, 1.0, 0.3242], ["H", 0.1667, 0.1667, 0.3242], ["H", 0.3333, 0.5, 0.3242], ["H", 0.5, 0.8333, 0.3242], ["H", 0.6667, 0.6667, 0.3242], ["H", 0.6667, 0.1667, 0.3242], ["H", 0.8333, 0.5, 0.3242], ["H", 0.0, 0.8333, 0.3242], ["H", 1.0, 0.3333, 0.3242], ["Ga", 0.0013, 0.5034, 0.9974], ["Ga", 0.1627, 0.8322, 0.9972], ["Ga", 0.9932, 0.9946, 0.9982], ["Ga", 0.1684, 0.3357, 0.007], ["Ga", 0.3255, 0.6607, 0.0], ["Ga", 0.3332, 0.1653, 0.0064], ["Ga", 0.5, 0.5006, 0.9972], ["Ga", 0.6619, 0.8305, 0.9993], ["Ga", 0.4983, 0.9976, 0.9982], ["Ga", 0.6696, 0.335, 0.0075], ["Ga", 0.8289, 0.667, 0.0014], ["Ga", 0.8327, 0.1677, 0.9975], ["N", 0.1625, 0.6678, 0.013], ["N", 0.331, 0.9978, 0.0126], ["N", 0.1652, 0.1652, 0.0131], ["N", 0.3367, 0.4988, 0.0141], ["N", 0.494, 0.8309, 0.0128], ["N", 0.5, 0.333, 0.0136], ["N", 0.6609, 0.6637, 0.0137], ["N", 0.8309, 0.0017, 0.0124], ["N", 0.6658, 0.1651, 0.013], ["N", 0.8358, 0.5002, 0.014], ["N", 0.9993, 0.8346, 0.0131], ["N", 0.0, 0.335, 0.0124], ["Ga", 0.166, 0.6672, 0.0518], ["Ga", 0.3327, 0.9965, 0.0525], ["Ga", 0.1643, 0.1645, 0.0537], ["Ga", 0.3362, 0.5025, 0.0532], ["Ga", 0.4995, 0.8326, 0.0518], ["Ga", 0.5001, 0.3354, 0.0538], ["Ga", 0.6659, 0.667, 0.0523], ["Ga", 0.8325, 0.9996, 0.0516], ["Ga", 0.6664, 0.1638, 0.0528], ["Ga", 0.8364, 0.5026, 0.0533], ["Ga", 0.0007, 0.8338, 0.052], ["Ga", 0.9975, 0.3339, 0.0525], ["N", 0.0, 0.5, 0.0656], ["N", 0.1667, 0.8333, 0.0656], ["N", 0.0, 0.0, 0.0656], ["N", 0.1667, 0.3333, 0.0656], ["N", 0.3333, 0.6667, 0.0656], ["N", 0.3333, 0.1667, 0.0656], ["N", 0.5, 0.5, 0.0656], ["N", 0.6667, 0.8333, 0.0656], ["N", 0.5, 0.0, 0.0656], ["N", 0.6667, 0.3333, 0.0656], ["N", 0.8333, 0.6667, 0.0656], ["N", 0.8333, 0.1667, 0.0656], ["Ga", 0.0, 0.5, 0.1052], ["Ga", 0.1667, 0.8333, 0.1052], ["Ga", 0.0, 0.0, 0.1052], ["Ga", 0.1667, 0.3333, 0.1052], ["Ga", 0.3333, 0.6667, 0.1052], ["Ga", 0.3333, 0.1667, 0.1052], ["Ga", 0.5, 0.5, 0.1052], ["Ga", 0.6667, 0.8333, 0.1052], ["Ga", 0.5, 0.0, 0.1052], ["Ga", 0.6667, 0.3333, 0.1052], ["Ga", 0.8333, 0.6667, 0.1052], ["Ga", 0.8333, 0.1667, 0.1052], ["N", 0.1667, 0.6667, 0.1182], ["N", 0.3333, 1.0, 0.1182], ["N", 0.1667, 0.1667, 0.1182], ["N", 0.3333, 0.5, 0.1182], ["N", 0.5, 0.8333, 0.1182], ["N", 0.5, 0.3333, 0.1182], ["N", 0.6667, 0.6667, 0.1182], ["N", 0.8333, 1.0, 0.1182], ["N", 0.6667, 0.1667, 0.1182], ["N", 0.8333, 0.5, 0.1182], ["N", 0.0, 0.8333, 0.1182], ["N", 1.0, 0.3333, 0.1182], ["Ga", 0.1667, 0.6667, 0.1578], ["Ga", 0.3333, 1.0, 0.1578], ["Ga", 0.1667, 0.1667, 0.1578], ["Ga", 0.3333, 0.5, 0.1578], ["Ga", 0.5, 0.8333, 0.1578], ["Ga", 0.5, 0.3333, 0.1578], ["Ga", 0.6667, 0.6667, 0.1578], ["Ga", 0.8333, 1.0, 0.1578], ["Ga", 0.6667, 0.1667, 0.1578], ["Ga", 0.8333, 0.5, 0.1578], ["Ga", 0.0, 0.8333, 0.1578], ["Ga", 1.0, 0.3333, 0.1578], ["N", 0.0, 0.5, 0.1708], ["N", 0.1667, 0.8333, 0.1708], ["N", 0.0, 0.0, 0.1708], ["N", 0.1667, 0.3333, 0.1708], ["N", 0.3333, 0.6667, 0.1708], ["N", 0.3333, 0.1667, 0.1708], ["N", 0.5, 0.5, 0.1708], ["N", 0.6667, 0.8333, 0.1708], ["N", 0.5, 0.0, 0.1708], ["N", 0.6667, 0.3333, 0.1708], ["N", 0.8333, 0.6667, 0.1708], ["N", 0.8333, 0.1667, 0.1708], ["Ga", 0.0, 0.5, 0.2104], ["Ga", 0.1667, 0.8333, 0.2104], ["Ga", 0.0, 0.0, 0.2104], ["Ga", 0.1667, 0.3333, 0.2104], ["Ga", 0.3333, 0.6667, 0.2104], ["Ga", 0.3333, 0.1667, 0.2104], ["Ga", 0.5, 0.5, 0.2104], ["Ga", 0.6667, 0.8333, 0.2104], ["Ga", 0.5, 0.0, 0.2104], ["Ga", 0.6667, 0.3333, 0.2104], ["Ga", 0.8333, 0.6667, 0.2104], ["Ga", 0.8333, 0.1667, 0.2104], ["N", 0.1667, 0.6667, 0.2234], ["N", 0.3333, 1.0, 0.2234], ["N", 0.1667, 0.1667, 0.2234], ["N", 0.3333, 0.5, 0.2234], ["N", 0.5, 0.8333, 0.2234], ["N", 0.5, 0.3333, 0.2234], ["N", 0.6667, 0.6667, 0.2234], ["N", 0.8333, 1.0, 0.2234], ["N", 0.6667, 0.1667, 0.2234], ["N", 0.8333, 0.5, 0.2234], ["N", 0.0, 0.8333, 0.2234], ["N", 1.0, 0.3333, 0.2234], ["H", 0.3333, 1.0, 0.244], ["H", 0.1667, 0.1667, 0.244], ["H", 0.3333, 0.5, 0.244], ["H", 0.5, 0.8333, 0.244], ["H", 0.6667, 0.6667, 0.244], ["H", 0.6667, 0.1667, 0.244], ["H", 0.8333, 0.5, 0.244], ["H", 0.0, 0.8333, 0.244], ["H", 1.0, 0.3333, 0.244], ["O", 0.6515, 0.8208, 0.9632], ["Mg", 0.0758, 0.1232, 0.8703], ["La", 0.4284, 0.7979, 0.8085], ["O", 0.3404, 0.183, 0.6057], ["O", 0.0547, 0.5339, 0.6066], ["O", 0.3845, 0.8583, 0.8896], ["La", 0.8573, 0.2543, 0.8686], ["O", 0.302, 0.575, 0.912], ["La", 0.1088, 0.416, 0.9333], ["O", 0.0095, 0.9735, 0.6046], ["O", 0.4359, 0.9481, 0.6039], ["O", 0.4502, 0.1887, 0.8593], ["O", 0.8939, 0.0123, 0.7636], ["La", 0.6393, 0.022, 0.6331], ["O", 0.6621, 0.3621, 0.7174], ["O", 0.4451, 0.4758, 0.7191], ["O", 0.4022, 0.5013, 0.6576], ["La", 0.0195, 0.1581, 0.6291], ["O", 0.3954, 0.7925, 0.7604], ["O", 0.701, 0.1139, 0.9048], ["O", 0.2926, 0.6122, 0.9651], ["O", 0.0871, 0.6848, 0.8513], ["O", 0.5007, 0.0095, 0.962], ["La", 0.7608, 0.3007, 0.7523], ["La", 0.1344, 0.9911, 0.9253], ["O", 0.6807, 0.0915, 0.7796], ["O", 0.7268, 0.5493, 0.658], ["O", 0.6366, 0.8111, 0.9124], ["O", 0.9783, 0.3226, 0.7338], ["O", 0.7386, 0.2379, 0.6619], ["La", 0.0834, 0.948, 0.702], ["O", 0.0083, 0.4584, 0.8959], ["Mg", 0.3551, 0.0221, 0.8823], ["La", 0.6141, 0.2152, 0.9329], ["Mg", 0.0407, 0.1898, 0.7476], ["O", 0.0065, 0.0187, 0.9624], ["O", 0.2057, 0.3398, 0.7671], ["La", 0.8286, 0.7893, 0.6357], ["O", 0.0583, 0.8943, 0.6569], ["La", 0.6653, 0.6275, 0.9334], ["La", 0.6835, 0.5694, 0.7072], ["O", 0.8192, 0.645, 0.9659], ["O", 0.8429, 0.6447, 0.6055], ["O", 0.6728, 0.426, 0.9128], ["La", 0.6158, 0.8976, 0.8724], ["O", 0.1595, 0.9947, 0.8766], ["La", 0.8467, 0.0601, 0.8123], ["La", 0.972, 0.5288, 0.8156], ["La", 0.828, 0.0227, 0.9333], ["O", 0.6726, 0.5847, 0.7591], ["La", 0.1249, 0.9104, 0.8291], ["O", 0.176, 0.3446, 0.6035], ["O", 0.4689, 0.5368, 0.6032], ["O", 0.3882, 0.1399, 0.9158], ["La", 0.5191, 0.149, 0.693], ["O", 0.8659, 0.0431, 0.8634], ["O", 0.4929, 0.4641, 0.9619], ["O", 0.7796, 0.395, 0.8449], ["O", 0.4566, 0.4202, 0.8108], ["La", 0.6533, 0.923, 0.7515], ["O", 0.8444, 0.182, 0.6063], ["O", 0.0807, 0.0979, 0.8254], ["O", 0.1219, 0.8914, 0.7774], ["O", 0.441, 0.9799, 0.6598], ["O", 0.6545, 0.0642, 0.8384], ["La", 0.8606, 0.5849, 0.8803], ["O", 0.6555, 0.8213, 0.7987], ["La", 0.3418, 0.9843, 0.7629], ["O", 0.4579, 0.6923, 0.8463], ["O", 0.2325, 0.3347, 0.8655], ["La", 0.2421, 0.6186, 0.8717], ["La", 0.2785, 0.9963, 0.634], ["O", 0.9377, 0.7437, 0.9157], ["La", 0.2117, 0.3449, 0.8189], ["O", 0.8825, 0.7157, 0.817], ["La", 0.8862, 0.7821, 0.7692], ["La", 0.6354, 0.6273, 0.826], ["La", 0.4588, 0.3924, 0.763], ["La", 0.4334, 0.793, 0.9364], ["O", 0.8301, 0.0146, 0.6583], ["O", 0.0977, 0.3568, 0.6606], ["O", 0.6827, 0.8535, 0.608], ["La", 0.4415, 0.3513, 0.8836], ["O", 0.156, 0.8353, 0.9606], ["O", 0.5153, 0.222, 0.773], ["O", 0.6627, 0.3311, 0.6066], ["O", 0.8337, 0.1936, 0.9614], ["Mg", 0.9839, 0.6684, 0.9477], ["La", 0.1679, 0.5308, 0.7574], ["La", 0.564, 0.1958, 0.821], ["O", 0.9924, 0.5052, 0.9609], ["O", 0.3573, 0.9657, 0.8132], ["La", 0.5041, 0.3928, 0.6317], ["O", 0.6777, 0.0955, 0.7198], ["O", 0.068, 0.1456, 0.7093], ["La", 0.278, 0.3396, 0.69], ["O", 0.8867, 0.7708, 0.7201], ["O", 0.972, 0.3065, 0.8245], ["O", 0.2121, 0.5719, 0.8032], ["O", 0.3087, 0.0377, 0.7191], ["La", 0.2675, 0.5361, 0.6292], ["O", 0.9587, 0.5162, 0.7691], ["La", 0.8487, 0.4443, 0.6341], ["O", 0.644, 0.5757, 0.8708], ["O", 0.0499, 0.1533, 0.9122], ["O", 0.3614, 0.2089, 0.6646], ["La", 0.8858, 0.1989, 0.6917]]}, "definitions": "The barrier for holes is the channel's valence edge less the insulator's, and that for electrons is the insulator's conduction edge less the channel's. By our own rule, the glass's valence edge passes over one filled level for every 20 anions, which in oxides usually puts it 0.2 to 0.7 eV under the highest, and with nitrogen can put it further. Its conduction edge passes over up to as many empty levels that are spread over fewer than ten atoms.", "run_times": ["r²SCAN and HSE06 on the channel's crystal (4 atoms): 11 s on 16 vCPUs (Intel Xeon).", "melt, quench and vibrations of the glass with PET-MAD, 6 runs (93 atoms): 1,306 to 1,490 s each on 4 vCPUs (AMD EPYC, Intel Xeon).", "r²SCAN relaxation of the glass in the DFT code, 6 runs (93 atoms): 139 to 777 s each on 16 vCPUs (AMD EPYC).", "levels of the glass in the DFT code, once with HSE06 and twice with dielectric-dependent PBE0, 6 runs (93 atoms): 249 to 1,548 s each on 16 vCPUs (AMD EPYC, Intel Xeon).", "melt and quench of the insulator on the channel with PET-MAD, 10 runs (275 atoms): 1,322 to 2,074 s each on 16 vCPUs (AMD EPYC).", "r²SCAN relaxation of the stack in the DFT code, 10 runs (365 atoms): 658 to 1,052 s each on 16 vCPUs (AMD EPYC, Intel Xeon)."]}